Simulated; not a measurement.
{"formula": "CsAlF4", "space_group": "I4/mcm", "property": "relaxed structure and formation energy", "method": {"name": "r²SCAN", "program": "dft", "known_error": "On oxides and halides in our tests, it missed measured formation enthalpies by 0.07 eV per atom and volumes by 1% on average. Its competing phases and elements may have used any of our builds. Put on one zero, their energies agreed within 0.13 meV per atom in nine of ten, but about one magnetic run in fifty ended in another state."}, "notes": ["The hull is built from a list of measured and predicted phases of these elements, in the same method. Most of those were relaxed by a learned potential and then loosely by DFT, which in a few left the potential's cell as it was.", "A label such as Cs1 counts that element's sites, in the structure's order.", "The formation energy is relative to bcc Cs, fcc Al and F₂ molecules.", "A real form can lie above another if it is made at high pressure or temperature. DFT can also misrank two forms, as r²SCAN puts rutile above anatase, and hcp Co above bcc.", "The gap of a halide in r²SCAN is typically 25 to 35% too narrow, by our tests."], "values": {"formation_energy_eV_per_atom": -3.645, "energy_above_hull_meV_per_atom": 8, "cohesive_energy_eV_per_atom": 4.94, "band_gap_eV": 8.1, "gap_is_direct": true, "least_direct_gap_eV": 8.1, "density_g_per_cm3": 4.2, "volume_Å3_per_atom": 15.56, "magnetic_order": "none", "dimensions_of_bonding": 3, "is_polar": false, "nearest_neighbours_Å": {"Al–F": 1.75, "Cs–F": 2.77}, "neighbours": {"Cs1": "8 F at 3.08 Å [CsF₈ square antiprism; 8 more F at 3.83 Å]", "Cs2": "13 F at 2.77 to 3.65 Å, 1 Cs at 3.50 Å and 1 Al at 3.63 Å [1 more F at 4.34 Å]", "Al1 and Al2": "6 F at 1.75 to 1.89 Å [AlF₆ octahedron, angles 85 to 93°]", "F1": "1 Al at 1.75 Å and 4 Cs (2 at 2.77 and 2 at 3.65 Å)", "F2 and F3": "2 Al at 1.83 to 1.89 Å (147 to 151° apart) and 2 Cs at 3.09 to 3.21 Å", "F4": "2 Al at 1.84 and 1.87 Å (179° apart)", "F5": "1 Al at 1.76 Å and 4 Cs (2 at 3.08, 1 at 3.23 and 1 at 3.27 Å)"}, "shortest_distances_of_other_pairs_Å": {"Al–Al": 3.56}, "lowest_mixture_of_other_formulas": [{"formula": "Cs3Al2F9", "space_group": "P6_3/mmc", "share_of_atoms": 0.778, "formation_energy_eV_per_atom": -3.572}, {"formula": "AlF3", "space_group": "R-3c", "share_of_atoms": 0.222, "formation_energy_eV_per_atom": -3.87, "structure_is_from": "the Materials Project"}], "energy_above_that_mixture_meV_per_atom": -7}, "measured": ["Measured at an unlisted temperature, in space group I-4c2: a = 11.810 Å and c = 13.374 Å (European Journal of Solid State Inorganic Chemistry 29, 371, 1992; COD 1000106). The relaxed volume is 0.1% larger. The relaxed crystal is more symmetric than the measured one: its atoms are displaced by up to 0.16 Å.", "Measured on CsAlF4 (P-62m): volume 16.12 Å³/atom (diffraction)."], "structure": {"cell": {"a": 11.817, "c": 13.372}, "sites": [["Cs", "4a", 0, 0, 0.25], ["Cs", "16l", 0.1601, 0.6601, 0.1831], ["Al", "4d", 0, 0.5, 0], ["Al", "16k", 0.0756, 0.2083, 0], ["F", "8g", 0, 0.5, 0.1311], ["F", "8h", 0.2839, 0.7839, 0], ["F", "16k", 0.0005, 0.6548, 0], ["F", "16k", 0.0681, 0.8572, 0], ["F", "32m", 0.0773, 0.2098, 0.1314]], "relaxed_in": "r²SCAN", "before_relaxation": {"source": "a measured one from the Crystallography Open Database", "space_group": "I-4c2", "cell": {"a": 11.81, "c": 13.374}, "sites": [["Cs", "4a", 0, 0, 0.25], ["Cs", "16i", 0.1586, 0.3391, 0.185], ["Al", "4d", 0, 0.5, 0], ["Al", "16i", 0.0764, 0.2073, 0.506], ["F", "8g", 0, 0.5, 0.1338], ["F", "8h", 0.2156, 0.7156, 0], ["F", "16i", 0.0004, 0.3445, 0.511], ["F", "16i", 0.0717, 0.1398, 0.0115], ["F", "16i", 0.072, 0.219, 0.369], ["F", "16i", 0.08, 0.199, 0.628]]}}, "notes_on_the_results": {"notes": ["DFT reaches this structure both by itself and after a learned potential has taken the relaxation's first steps. No distortion of lower symmetry was looked for, except any that an order of spins or orbitals brings, so the crystal may be unstable against one.", "The crystal's relaxation began in space group I-4c2 with 60 atoms in the primitive cell, and ended within 0.03 Å of the higher symmetry of space group I4/mcm.", "Through its 6 F, each Al shares corners with 4 Al (Al–F–Al 147 to 179°). That count leaves out Cs.", "The crystal lies 8 meV per atom above another structure of this formula, a measured one (COD 7221224) in space group P-62m. That structure has a formation energy of −3.653 eV per atom and 16.0 Å³ per atom, and is listed with 18 atoms in its primitive cell. On its own mesh of k-points, that structure's gap is 8.1 eV in r²SCAN.", "The relaxed crystal is itself among the listed phases, one from the Materials Project, and the Materials Project or the COD lists a sample in its space group.", "No moments survive from a start with parallel spins.", "The band gap is direct, at Γ. The valence bands are as high at the zone-boundary point k = (0, 0, 1), to within 0.01 eV. Here k is in the reciprocal axes of the conventional cell."]}, "run_times": {"relaxation_and_ground_state": ["The learned potential PET-MAD, first guess at the structure, which DFT may not use (60 atoms): 13 s on 4 vCPUs (AMD EPYC).", "r²SCAN single point, 2 runs (60 atoms, 16 k-points, spin-polarised): 23 to 24 s each on 16 vCPUs (Intel Xeon).", "r²SCAN relaxation, 3 runs (60 atoms): from 20 s (2×2×2 k-mesh, 5 steps) to 34 s (75 k-points, 2 steps) on 16 vCPUs (Intel Xeon), summing to 85 s.", "r²SCAN single point with band energies, 2 runs (60 atoms, 16 k-points): 27 s (bands at 11 k-points) and 64 s (bands at 33 k-points) on 16 vCPUs (Intel Xeon).", "Together these used 60 vCPU-minutes."]}}